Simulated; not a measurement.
{"formula": "BN", "space_group": "R3m", "property": "Raman spectrum", "method": {"name": "harmonic modes at Γ, from force constants by displacements in r²SCAN+rVV10, and Born charges and Raman tensors by perturbation theory in r²SCAN, with Placzek's formula for a powder's areas at 532 nm and 300 K, off resonance", "program": "The DFT code, with our own scripts for the modes, their symmetries and their areas", "known_error": "In our tests on 40 insulators, half of 110 measured Raman lines were met within 1.4%, and nine in ten within 7%; the line of largest area was the one that is measured strongest in 8 of 10 crystals (whose spectra we took from memory), and no efficiency was set against a measured one."}, "notes": ["Strongest means of largest area. Widths aren't calculated, and a narrow line may stand taller.", "Stability away from Γ wasn't calculated.", "The remaining notes are on the crystal's structure and ground state.", "The gap in r²SCAN+rVV10 is typically 20 to 30% too narrow, by our tests."], "values": {"lines_allowed_by_symmetry": 2, "strongest_line_cm-1": 1372, "strongest_line_percent_of_area": 98, "strongest_line_efficiency_1e-9_per_cm_per_sr": 240, "total_efficiency_1e-9_per_cm_per_sr": 250, "lines": [{"frequency_cm-1": 764, "symmetry": "A1", "area_percent_of_strongest": 2, "kinetic_energy_and_motion": "B 56%, N 44%"}, {"frequency_cm-1": 1372, "symmetry": "E", "area_percent_of_strongest": 100, "kinetic_energy_and_motion": "B 56%, N 44%"}], "optical_modes_by_where_symmetry_allows_them": {"Raman and infrared": "A1 + E"}, "mean_electronic_permittivity": 3.89}, "measured": ["Measured on BN (cubic): electronic permittivity 4.5 (polycrystal, 298 K, hot-pressed compact of crystallites, infrared reflectivity oscillator analysis).", "Measured on BN (phase not stated): electronic permittivity 4.5 (optical dielectric constant).", "Measured on BN (zincblende, F-43m): electronic permittivity 4.5."], "structure": {"cell": {"a": 2.5, "c": 9.759}, "sites": [["B", "3a", 0, 0, 0], ["N", "3a", 0, 0, 0.333]], "relaxed_in": "r²SCAN+rVV10", "starting_structure": "a calculated one from the Materials Project"}, "ground_state": {"method": "r²SCAN+rVV10", "program": "dft", "energy_above_hull_meV_per_atom": 0, "magnetic_order": "none"}, "notes_on_the_results": {"notes": ["Polar modes are given at their transverse frequencies, with only the Raman area that is scattered within about 15 cm⁻¹ of those. Their longitudinal and oblique waves scatter at other frequencies, up to 1622 cm⁻¹, and are left out of the lines, the total and the shares."]}, "run_times": {"this_property": ["r²SCAN+rVV10 finite-difference Γ-point phonons with their ground state (2 atoms, 675 k-points): 6 s on 4 vCPUs (AMD EPYC).", "r²SCAN DFPT permittivity and Born charges with their ground state (2 atoms, 675 k-points, further k-points of its own for the field's response): 6 s on 4 vCPUs (AMD EPYC).", "r²SCAN DFPT Raman tensors and χ⁽²⁾ with their ground state (2 atoms, 6×6×6 k-mesh, 11×11×11 k-mesh for the density and further k-points of its own for the field's response): 9 s on 16 vCPUs (AMD EPYC).", "Together these used 3.2 vCPU-minutes."]}}